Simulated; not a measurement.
{"formula": "PtS2", "space_group": "R-3m", "property": "point defect", "of": {"defect": "interstitial S"}, "method": {"name": "r²SCAN+rVV10 supercell at one k-point, searched from several starting structures in PBEsol, corrected for its size, and set against HSE06's band edges", "program": "VASP 6.6.1, with our DFT code for the band edges and the permittivity, and pydefect 0.10.1 for the correction"}, "notes": ["Charges from 0 to −2 were calculated, in a supercell of 48 atoms whose images lie 10.2 Å apart. There, at one mean-value k-point, away from Γ, VASP relaxed seven defect structures with PBEsol, and then, with r²SCAN+rVV10, the best at each charge that the defect held. A relaxation stops, often at its first step in the second functional, once it is predicted to gain under 4 meV more in the first or 8 meV in the second, and that gain is counted. One that runs out of steps may have up to 50 meV left. The size correction (after Kumagai and Oba) uses a static permittivity of 4.1 to 13.3 by axis.", "The remaining notes are on the crystal's structure and ground state.", "The gap in r²SCAN+rVV10 is typically 20 to 30% too narrow, by our tests."], "caution": "Some of these results are doubtful; see the notes after them.", "values": {"host_band_gap_eV": 2.07, "stable_charges": [0], "further_charges_may_be_stable": true, "transition_levels": [], "formation_energy_with_fermi_level_at_valence_band_top_eV": {"0": 0.71, "-1": 3.12, "-2": 5.39}, "formation_energy_with_fermi_level_in_mid_gap_eV": 0.71, "growth_for_these_energies": {"favours_the_defect": "most", "chemical_potentials_from_elements_at_0_K_eV": {"S": 0.0}, "in_equilibrium_with": ["elemental S"]}, "opposite_growth": {"chemical_potentials_from_elements_at_0_K_eV": {"S": -0.18}, "in_equilibrium_with": ["solid PtS from the Materials Project"], "adds_to_formation_energy_eV": 0.18}}, "structure": {"cell": {"a": 3.523, "c": 18.561}, "sites": [["Pt", "3a", 0, 0, 0], ["S", "6c", 0, 0, 0.4005]], "relaxed_in": "r²SCAN+rVV10", "starting_structure": "a calculated one from the Alexandria database"}, "ground_state": {"method": "r²SCAN+rVV10", "program": "our DFT code", "energy_above_hull_meV_per_atom": 38, "magnetic_order": "none"}, "notes_on_the_results": {"notes": ["Aligned by the mean electrostatic potential, HSE06's valence-band top lies 0.30 eV below r²SCAN+rVV10's, and its conduction-band bottom 0.28 eV above r²SCAN+rVV10's, whose gap is 1.49 eV with the supercell's settings. These values leave out spin–orbit coupling, which widens the ground state's gap by 0.03 eV. Unless it is said below, a deep level stays put while those edges move, so its depth changes by that edge's shift.", "The defect is neutral at every Fermi level, with no level in the gap. No negative state was found to be stable in the gap (though the crossing (0/−1) lies only 0.33 eV inside the conduction band).", "At a charge of 0, it has 1 S at 1.98 Å and 1 Pt at 2.31 Å, and one S atom has moved 0.9 Å off its site.", "At a charge of −2 it or the atoms near it can rearrange, but the best such structure that was found misses being stable by 0.53 eV where it comes nearest: it has 5 S at 2.44 to 2.97 Å.", "No run was made at a positive charge, since the search stops where PBEsol shows no level of the defect's own for more holes, so such a state isn't ruled out.", "At a charge of −1, where it isn't stable, the last carriers may be the band's own, which only so small a cell holds near the defect. Only the nearest neighbours are listed, so longer bonds may be left out.", "The remaining notes are on the crystal's structure and ground state.", "The crystal lies 38 meV per atom above another structure of this formula, a measured one (COD 1541044) in space group P-3m1."], "on_the_method": {"known_error": "This sort of defect wasn't checked systematically, but donors' levels deeper than 0.1 eV were 0.4 eV from measured ones on average, and anion vacancies' 0.6 eV; formation energies were 0.5 eV off for Schottky and Frenkel pairs, nearly all in halides, and a like calculation of neutral oxygen vacancies was 0.8 eV off."}}, "run_times": {"this_property": ["Our DFT code, r²SCAN single point, 2 runs (3 atoms): 3 s (196 k-points) and 5 s (578 k-points) on 4 vCPUs (AMD EPYC).", "Our DFT code, r²SCAN single point with band energies, 3 runs (3 atoms, 196 k-points): from 3 s (bands at 100 k-points) to 5 s (bands at 70 k-points) on 4 vCPUs (AMD EPYC), summing to 11 s.", "Our DFT code, HSE06 single point with band energies (3 atoms, 196 k-points, bands at 6 k-points): 31 s on 16 vCPUs (AMD EPYC).", "Our DFT code, r²SCAN single point with band energies (3 atoms, 256 k-points, bands at 4 k-points): 5 s on 4 vCPUs (AMD EPYC).", "Our DFT code, r²SCAN DFPT Γ-point phonons, permittivity and Born charges with their ground state (3 atoms, 256 k-points, further k-points of its own for the field's response): 29 s on 4 vCPUs (AMD EPYC).", "pydefect, finite-size charge corrections, 5 runs: 2 to 3 s each on 4 vCPUs, summing to 14 s.", "Its runs, timed or not, include those on the perfect crystal, and any on an element, but not those behind its hull of competing phases."]}}